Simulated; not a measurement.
{"material": "amorphous Ti₀.₆Si₀.₄O₂ on SiGe", "family": "amorphous insulators on silicon, germanium and other cubic channels", "design": {"channel": "SiGe", "host": "Ti", "guest": "Si", "share": 0.4, "nitrogen": 0}, "what": "one cell of amorphous Ti₀.₆Si₀.₄O₂", "formula": "Ti21O70Si14", "method": "Quenched from the melt with the learned potential PET-MAD, which also gave the vibrations, and relaxed with its cell in r²SCAN (our DFT code). The gap with vibrations is from one snapshot, so its difference from the gap at rest is noisy. A gap is at Γ. It passes over one filled level for every 20 anions, and up to as many empty ones that are spread over fewer than ten atoms. The optical permittivity is from r²SCAN in VASP.", "check_against_measurements": {"summary": "This method failed its check, against internal photoemission from one group on 12 channels and photoemission from seven groups on silicon. Between channels, a change in the insulator's conduction edge over the channel's valence edge was 0.68 eV off (root mean square), where 0.5 was allowed and predicting no change gives 0.70. A change of insulator was 0.69 eV off for electrons, against 0.64, and 0.87 for holes, against 0.92. Without silica, both were about twice as far off as predicting no change. Against internal photoemission, the conduction edges of insulators other than silica lay 0.5 eV too low on silicon, on average, and 0.5 eV too high on germanium. Barriers for holes were 0.7 eV too high on average, and Al₂O₃'s and HfO₂'s on silicon 0.9 to 2.3 eV too high. Nine of the alloy channels weren't compared, SiGe among them. The channel's gap, which the barrier for electrons subtracts, is unchecked, as are the density, the permittivity and the bonds.", "properties": {}}, "caveats": ["By our own rule, a cell is partly crystallised if its cations' strongest Bragg peak is over half a perfect crystal's. Glassy ones have 0.15 to 0.4 of it, and some lie between.", "The hybrid's gaps of these glasses can miss those of real films by about 2 eV either way. Silica's is 9.9 eV against a measured 8.9 (Afanas'ev and Stesmans, 2000)."], "quench_ps": 13.8, "partly_crystallised": false, "density_g_cm3": 2.694, "optical_permittivity_zz": 3.2, "gap_ev": {"r2scan": 3.737, "hse06": 4.976, "dielectric_dependent_pbe0": 6.387, "dielectric_dependent_pbe0_with_vibrations": 6.226}, "cations": {"Si": {"anions_around": 4.0, "median_bond_angstrom": 1.618}, "Ti": {"anions_around": 5.048, "median_bond_angstrom": 1.87}}, "largest_force_left_ev_angstrom": 0.054, "structure_from_learned_potential": {"lattice_angstrom": [[11.599, 0.0, 0.0], [0.0, 11.599, 0.0], [0.0, 0.0, 11.599]], "sites_fractional": [["O", 0.1296, 0.6395, 0.6578], ["Si", 0.1198, 0.6389, 0.5163], ["Ti", 0.1846, 0.8198, 0.3208], ["O", 0.6287, 0.4926, 0.0272], ["Si", 0.3401, 0.8789, 0.6822], ["Si", 0.8907, 0.1389, 0.314], ["O", 0.8009, 0.8919, 0.5577], ["O", 0.6204, 0.0618, 0.7955], ["O", 0.1728, 0.3928, 0.2182], ["O", 0.364, 0.8165, 0.2771], ["O", 0.804, 0.1021, 0.2093], ["O", 0.3961, 0.259, 0.1554], ["O", 0.59, 0.0574, 0.5635], ["Ti", 0.9739, 0.4709, 0.7874], ["O", 0.0607, 0.9395, 0.9605], ["Ti", 0.2639, 0.2078, 0.4664], ["Si", 0.2608, 0.6329, 0.7064], ["Ti", 0.0605, 0.0999, 0.9646], ["Si", 0.7984, 0.148, 0.0775], ["Si", 0.4651, 0.0312, 0.509], ["O", 0.8639, 0.0653, 0.4284], ["O", 0.5595, 0.9021, 0.2111], ["O", 0.024, 0.6192, 0.8879], ["O", 0.8076, 0.2889, 0.0766], ["O", 0.4118, 0.8835, 0.8022], ["Si", 0.5925, 0.0435, 0.9315], ["Ti", 0.3513, 0.4949, 0.5095], ["O", 0.5386, 0.6605, 0.8821], ["O", 0.393, 0.4837, 0.2342], ["Ti", 0.6654, 0.5349, 0.17], ["O", 0.8397, 0.4976, 0.9126], ["O", 0.1807, 0.7515, 0.4595], ["O", 0.3974, 0.6201, 0.4231], ["O", 0.5957, 0.7961, 0.4436], ["O", 0.0217, 0.1117, 0.2681], ["Ti", 0.1156, 0.5305, 0.1795], ["O", 0.1441, 0.9015, 0.1663], ["Ti", 0.318, 0.3477, 0.2576], ["Ti", 0.3841, 0.6381, 0.2738], ["O", 0.2249, 0.6481, 0.2347], ["O", 0.1495, 0.1805, 0.5677], ["O", 0.9099, 0.106, 0.0048], ["O", 0.1284, 0.4246, 0.8082], ["Ti", 0.3515, 0.1506, 0.0532], ["Ti", 0.6281, 0.7875, 0.2931], ["O", 0.3235, 0.3514, 0.4276], ["O", 0.1691, 0.7427, 0.0128], ["O", 0.3838, 0.1421, 0.535], ["O", 0.7806, 0.7773, 0.2982], ["Ti", 0.1672, 0.0594, 0.2355], ["O", 0.194, 0.5187, 0.0188], ["O", 0.2588, 0.6379, 0.8436], ["O", 0.6831, 0.1075, 0.0147], ["O", 0.1895, 0.5266, 0.474], ["O", 0.0615, 0.2846, 0.0006], ["Ti", 0.9156, 0.3651, 0.9954], ["O", 0.6068, 0.2521, 0.6848], ["Si", 0.7835, 0.3801, 0.3821], ["Ti", 0.9218, 0.7225, 0.2479], ["O", 0.2231, 0.9547, 0.6884], ["O", 0.5602, 0.6509, 0.2306], ["O", 0.185, 0.1095, 0.0727], ["Ti", 0.8829, 0.6326, 0.9955], ["O", 0.0918, 0.126, 0.8149], ["O", 0.3273, 0.5204, 0.662], ["O", 0.3561, 0.0244, 0.1725], ["O", 0.6243, 0.7998, 0.7024], ["O", 0.4982, 0.438, 0.5482], ["O", 0.462, 0.0123, 0.3726], ["O", 0.9159, 0.4941, 0.6451], ["Si", 0.0829, 0.8429, 0.0557], ["Ti", 0.5463, 0.8092, 0.8373], ["Ti", 0.1149, 0.0666, 0.6724], ["O", 0.9262, 0.334, 0.8338], ["O", 0.6532, 0.4879, 0.7498], ["O", 0.7674, 0.6919, 0.9162], ["O", 0.9853, 0.0068, 0.615], ["O", 0.763, 0.6389, 0.5573], ["O", 0.326, 0.7436, 0.6566], ["O", 0.7154, 0.352, 0.5001], ["O", 0.8658, 0.2742, 0.3414], ["O", 0.9641, 0.7659, 0.0882], ["O", 0.4664, 0.0935, 0.9656], ["Ti", 0.6227, 0.3936, 0.6217], ["Si", 0.6508, 0.1213, 0.6733], ["Si", 0.1577, 0.6287, 0.9355], ["Ti", 0.6946, 0.7809, 0.5661], ["O", 0.2962, 0.2661, 0.9456], ["O", 0.2041, 0.9693, 0.362], ["O", 0.0044, 0.5892, 0.2665], ["O", 0.6994, 0.4243, 0.2771], ["O", 0.601, 0.9048, 0.9486], ["O", 0.2429, 0.1872, 0.3123], ["Si", 0.858, 0.019, 0.5596], ["Si", 0.4315, 0.9415, 0.2554], ["O", 0.9825, 0.653, 0.4953], ["O", 0.0204, 0.8135, 0.3133], ["Si", 0.8794, 0.5668, 0.5308], ["O", 0.7985, 0.6136, 0.1395], ["Ti", 0.6631, 0.5633, 0.8849], ["Ti", 0.1826, 0.3666, 0.942], ["O", 0.9814, 0.4888, 0.0742], ["O", 0.7865, 0.1063, 0.6431], ["O", 0.8647, 0.4875, 0.4179], ["O", 0.414, 0.9213, 0.5734]]}, "structure_after_r2scan": {"lattice_angstrom": [[11.652, 0.597, -0.096], [0.597, 12.015, -0.194], [-0.096, -0.194, 11.122]], "sites_fractional": [["O", 0.1422, 0.6395, 0.6496], ["Si", 0.1251, 0.6545, 0.5071], ["Ti", 0.1989, 0.8303, 0.3313], ["O", 0.6231, 0.4812, 0.0078], ["Si", 0.357, 0.8629, 0.6936], ["Si", 0.9004, 0.1397, 0.3082], ["O", 0.8202, 0.8856, 0.5245], ["O", 0.6193, 0.0895, 0.7997], ["O", 0.1689, 0.3866, 0.204], ["O", 0.3721, 0.8112, 0.2813], ["O", 0.7993, 0.1181, 0.2103], ["O", 0.3991, 0.2401, 0.1802], ["O", 0.5857, 0.0167, 0.5745], ["Ti", 0.9548, 0.481, 0.8219], ["O", 0.0269, 0.9507, 0.982], ["Ti", 0.2553, 0.1946, 0.4791], ["Si", 0.2681, 0.6235, 0.7133], ["Ti", 0.0405, 0.1013, 0.972], ["Si", 0.7694, 0.1721, 0.081], ["Si", 0.462, 0.9991, 0.5132], ["O", 0.8811, 0.0701, 0.4252], ["O", 0.5582, 0.8686, 0.1889], ["O", 0.0092, 0.63, 0.8998], ["O", 0.7671, 0.308, 0.086], ["O", 0.4528, 0.8808, 0.7966], ["Si", 0.5805, 0.064, 0.9334], ["Ti", 0.3618, 0.4859, 0.4818], ["O", 0.5728, 0.6777, 0.8742], ["O", 0.3557, 0.4793, 0.2817], ["Ti", 0.676, 0.5249, 0.1536], ["O", 0.8027, 0.5692, 0.8735], ["O", 0.1885, 0.7626, 0.474], ["O", 0.4055, 0.6288, 0.4386], ["O", 0.6077, 0.7766, 0.4154], ["O", 0.0239, 0.0995, 0.2463], ["Ti", 0.1609, 0.5449, 0.2419], ["O", 0.1506, 0.896, 0.1708], ["Ti", 0.3037, 0.3286, 0.2726], ["Ti", 0.3978, 0.6386, 0.2854], ["O", 0.2383, 0.6739, 0.2424], ["O", 0.142, 0.1639, 0.5756], ["O", 0.8774, 0.1438, 0.9878], ["O", 0.1041, 0.4178, 0.8523], ["Ti", 0.3374, 0.1527, 0.0587], ["Ti", 0.6473, 0.7586, 0.261], ["O", 0.3012, 0.3368, 0.4491], ["O", 0.1602, 0.7549, 0.9907], ["O", 0.3769, 0.1129, 0.5398], ["O", 0.7932, 0.7906, 0.2948], ["Ti", 0.1773, 0.051, 0.2302], ["O", 0.1691, 0.5386, 0.0551], ["O", 0.2461, 0.596, 0.8507], ["O", 0.6501, 0.1344, 0.031], ["O", 0.1838, 0.5474, 0.4263], ["O", 0.0421, 0.2598, 0.0211], ["Ti", 0.8929, 0.3277, 0.9892], ["O", 0.6007, 0.2309, 0.6294], ["Si", 0.8212, 0.3876, 0.3856], ["Ti", 0.942, 0.7413, 0.2677], ["O", 0.2392, 0.9475, 0.7075], ["O", 0.5569, 0.6241, 0.2246], ["O", 0.1852, 0.0943, 0.064], ["Ti", 0.858, 0.6805, 0.9852], ["O", 0.0753, 0.1145, 0.8186], ["O", 0.3382, 0.5196, 0.6399], ["O", 0.3554, 0.0129, 0.1733], ["O", 0.6604, 0.8129, 0.6898], ["O", 0.5055, 0.4183, 0.49], ["O", 0.4764, 0.9876, 0.3709], ["O", 0.9432, 0.5216, 0.6644], ["Si", 0.0738, 0.8469, 0.0609], ["Ti", 0.5989, 0.8214, 0.8403], ["Ti", 0.1181, 0.0495, 0.6756], ["O", 0.8784, 0.3537, 0.83], ["O", 0.6219, 0.4626, 0.7268], ["O", 0.7786, 0.7828, 0.9187], ["O", 0.997, 0.9861, 0.6122], ["O", 0.778, 0.6424, 0.5427], ["O", 0.3324, 0.7338, 0.6993], ["O", 0.746, 0.3628, 0.5009], ["O", 0.8936, 0.273, 0.3388], ["O", 0.964, 0.7778, 0.1018], ["O", 0.4442, 0.105, 0.9512], ["Ti", 0.6203, 0.3717, 0.5925], ["Si", 0.648, 0.1048, 0.6615], ["Si", 0.1444, 0.6277, 0.9467], ["Ti", 0.7143, 0.7872, 0.5416], ["O", 0.2633, 0.281, 0.9926], ["O", 0.2165, 0.9746, 0.3715], ["O", 0.0152, 0.5963, 0.2472], ["O", 0.7397, 0.4489, 0.2824], ["O", 0.6091, 0.9333, 0.9546], ["O", 0.2302, 0.1847, 0.3156], ["Si", 0.8706, 0.0049, 0.5486], ["Si", 0.4373, 0.9229, 0.25], ["O", 0.986, 0.6637, 0.4857], ["O", 0.0319, 0.8312, 0.331], ["Si", 0.9034, 0.5722, 0.5365], ["O", 0.76, 0.6401, 0.124], ["Ti", 0.6503, 0.5424, 0.8632], ["Ti", 0.1358, 0.3788, 0.0061], ["O", 0.9512, 0.457, 0.0206], ["O", 0.7846, 0.0814, 0.6385], ["O", 0.9111, 0.4733, 0.4339], ["O", 0.4106, 0.8912, 0.565]]}, "run_times": ["r²SCAN and HSE06 on the channel's crystal in our DFT code (8 atoms): 40 s on 16 vCPUs (AMD EPYC).", "melt, quench and vibrations of the glass with PET-MAD, 6 runs (105 atoms): 3,016 to 3,149 s each on 4 vCPUs (AMD EPYC).", "r²SCAN relaxation of the glass in our DFT code, 6 runs (105 atoms): 225 to 812 s each on 16 vCPUs (AMD EPYC, Intel Xeon).", "levels of the glass in our DFT code, once with HSE06 and twice with dielectric-dependent PBE0, 6 runs (105 atoms): 251 to 456 s each on 16 vCPUs (AMD EPYC, Intel Xeon).", "melt and quench of the insulator on the channel with PET-MAD, 10 runs (230 atoms): 856 to 1,502 s each on 16 vCPUs (AMD EPYC).", "r²SCAN relaxation of the stack in our DFT code, 10 runs (230 atoms): 197 to 857 s each on 16 vCPUs (AMD EPYC, Intel Xeon)."]}